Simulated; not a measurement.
{"formula": "Li3PaTe4", "space_group": "P2/c", "property": "electric field gradients and quadrupole couplings", "method": {"name": "r²SCAN+rVV10", "program": "dft", "known_error": "In our tests on 74 crystals, 83 quadrupole couplings of various elements lay typically 10% from the measured ones, and within 25% four times in five, though small ones can be far off."}, "notes": ["The gradients are for atoms at rest. Vzz is the tensor's principal value of largest size. A coupling is the size of eQVzz/h, for the isotope's tabulated quadrupole moment Q (Stone, IAEA, INDC(NDS)-0833, 2021). A site's number counts its element's sites in the structure's order. The gradients are calculated with harder PAW data than usual, which can change the gradients at elements other than Pa by about a tenth.", "Spin–orbit coupling is left out, which can move the gradients at and beside Pa and Te. In our tests it moved some heavy elements' by next to nothing, and Bi's in Bi₂Se₃ by over half.", "The remaining notes are on the crystal's structure and ground state.", "Few compounds of Pa have been made, so a missing competing phase is likelier than usual.", "Without spin–orbit coupling, a narrow gap in r²SCAN+rVV10 of a compound of Sb, Te, Hg or Tl can be too wide as well as too narrow.", "With spin–orbit coupling a gap in r²SCAN+rVV10 is usually too narrow, so it needn't be nearer the real one than the gap without."], "caution": "Some of these results are doubtful; see the notes after them.", "values": {"sites": {"Li1": {"Vzz_1e21_V_per_m2": -0.048, "asymmetry": 0.12, "isotope": "7Li", "quadrupole_coupling_size_MHz": 0.046, "highest_NQR_line_MHz": 0.023}, "Li2": {"Vzz_1e21_V_per_m2": 0.052, "asymmetry": 0.2, "isotope": "7Li", "quadrupole_coupling_size_MHz": 0.05, "highest_NQR_line_MHz": 0.025}, "Li3": {"Vzz_1e21_V_per_m2": 0.009, "asymmetry": 0.58, "isotope": "7Li", "quadrupole_coupling_size_MHz": 0.0092, "highest_NQR_line_MHz": 0.0048}, "Pa": {"Vzz_1e21_V_per_m2": 3.31, "asymmetry": 0.62, "Vzz_axis": "towards a neighbouring Te"}, "Te1": {"Vzz_1e21_V_per_m2": -7.83, "asymmetry": 0.5}, "Te2": {"Vzz_1e21_V_per_m2": 2.46, "asymmetry": 0.82}}}, "structure": {"cell": {"a": 7.339, "b": 8.55, "c": 7.415, "beta": 109.92}, "sites": [["Li", "2e", 0, 0.1155, 0.25], ["Li", "2e", 0, 0.6366, 0.25], ["Li", "2f", 0.5, 0.8842, 0.25], ["Pa", "2f", 0.5, 0.3547, 0.25], ["Te", "4g", 0.2432, 0.1231, 0.0025], ["Te", "4g", 0.2548, 0.3829, 0.501]], "relaxed_in": "r²SCAN+rVV10", "starting_structure": "a calculated one from the Alexandria database"}, "ground_state": {"method": "r²SCAN+rVV10", "program": "dft", "energy_above_hull_meV_per_atom": 20, "magnetic_order": "none"}, "notes_on_the_results": {"notes": ["Where the asymmetry is near 1, Vzz's sign and axis say little."]}, "run_times": {"this_property": ["r²SCAN+rVV10 single point with electric field gradients (16 atoms, 90 k-points, 800 eV cutoff): 1.7 min on 16 vCPUs (Intel Xeon)."]}}